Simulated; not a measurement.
{"formula": "Ag3IF2", "space_group": "C2/m", "property": "band gap", "method": {"name": "HSE06, without phonons or spin–orbit coupling, but for the values that name the coupling", "program": "dft", "known_error": "In our tests on 80 compounds of Cu or Ag, HSE06 missed the measured gap by 0.35 eV on average, and was usually too narrow."}, "notes": ["The change that spin–orbit coupling makes to the gap is from HSE06 made self-consistent with it.", "Coordinates of k are in the reciprocal axes of the conventional cell."], "structure": {"cell": {"a": 16.499, "b": 4.554, "c": 7.215, "beta": 108.25}, "sites": [["Ag", "4i", 0.0472, 0, 0.3684], ["Ag", "4i", 0.2859, 0, 0.6643], ["Ag", "4i", 0.4062, 0, 0.039], ["I", "4i", 0.1369, 0, 0.791], ["F", "4i", 0.1841, 0, 0.3352], ["F", "4i", 0.4448, 0, 0.7581]], "relaxed_in": "r²SCAN", "starting_structure": "a calculated one from the Alexandria database"}, "values": {"band_gap_eV": 2.04, "gap_type": "indirect", "valence_top_at": "zone-boundary point k = (1, 0, 0)", "conduction_bottom_at": "Γ", "least_direct_gap_eV": 2.13, "least_direct_gap_at": "Γ", "band_gap_with_spin_orbit_eV": 1.99, "gap_type_with_spin_orbit": "direct, or nearly so", "least_direct_gap_with_spin_orbit_eV": 1.99}, "ground_state": {"method": "r²SCAN", "program": "dft", "energy_above_hull_meV_per_atom": 32, "band_gap_eV": 1.12, "band_gap_with_spin_orbit_eV": 1.08, "magnetic_order": "none"}, "run_times": {"this_property": ["HSE06 single point with band energies, 2 runs (12 atoms): 16 s (16 k-points, bands at 1 k-point) and 63 s (72 k-points, bands at 4 k-points) on 16 vCPUs (Intel Xeon).", "HSE06+SOC single point with band energies (12 atoms, 16 k-points, bands at 1 k-point): 1.7 min on 32 vCPUs (Intel Xeon).", "Together these used 74 vCPU-minutes."]}}